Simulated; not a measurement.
{"formula": "Sr2ZnAl3", "space_group": "Cm", "property": "optical response and colour of a metal", "method": {"name": "r²SCAN", "program": "dft", "known_error": "In our tests on 21 metals, its reflectance near 633 nm missed the measured one by 4 percentage points in the median, but by 19 to 28 in copper, TiN and AuAl₂, and in an earlier test by 38 in VN."}, "notes": ["The spectrum is that of independent particles, without local fields or spin–orbit coupling. The free electrons' damping isn't calculated, but taken as 0.1 eV. The transitions between bands are smeared by 0.1 eV, and their lifetimes, which would smooth peaks and dips, are left out.", "A reflectance is a flat surface's at normal incidence, and the colour is that of its mirror reflection in daylight. They and ε are means over polarisations. The film is free-standing and has that mean ε, and the sunlight is AM1.5G. The sphere is far smaller than the wavelength, and a value for a range is a mean over photon energy.", "The lowest plasmon is taken as the first energy at which ε₁ rises through zero with an ε₂ under 2, or under 5 if that zero is sharp. The strongest peak of energy loss can lie far higher. Over 8 eV ε₁ often grazes zero, so the plasmon can be many eV wide, and another zero could have counted. Its energy hasn't been tested against measurement."], "structure": {"cell": {"a": 11.138, "b": 4.716, "c": 7.862, "beta": 134.24}, "sites": [["Sr", "2a", 0, 0, 0], ["Sr", "2a", 0.1045, 0, 0.6078], ["Zn", "2a", 0.3862, 0, 0.57], ["Al", "2a", 0.3915, 0, 0.2116], ["Al", "2a", 0.7121, 0, 0.0287], ["Al", "2a", 0.7172, 0, 0.3987]], "relaxed_in": "r²SCAN", "starting_structure": "a calculated one from the Alexandria database"}, "values": {"unscreened_plasma_energy_of_free_electrons_eV": 3.34, "least_unscreened_plasma_energy_over_polarisations_eV": 2.9, "polarisation_of_plasmon_and_onset": "in the direction in which the crystal conducts best", "lowest_plasmon_eV": 11.83, "interband_onset_eV": null, "reflectance_percent": {"450 nm": 58, "550 nm": 59, "633 nm": 57, "650 nm": 55}, "permittivity_at_633_nm": {"ε1": 5.9, "ε2": 29}, "interband_ε2": {"0.5 eV": 23, "0.75 eV": 19, "1 eV": 20, "1.25 eV": 21, "1.5 eV": 26, "2 eV": 30, "3 eV": 17, "5 eV": 3.7}, "colour_CIELAB": {"L*": 81, "a*": -1, "b*": 1, "C*": 1}, "sunlight_absorbed_by_an_opaque_piece_percent": 44, "daylight_through_a_10_nm_film_percent": 17, "width_of_hyperbolic_range_eV": 0.0, "absorption_of_a_small_sphere_in_water_um2_per_um3": {"400 to 700 nm": 12, "700 to 1350 nm": 4.6}, "mean_interband_ε2_from_800_to_2500_nm": 21}, "ground_state": {"method": "r²SCAN", "program": "dft", "energy_above_hull_meV_per_atom": 13, "magnetic_order": "none"}, "notes_on_the_results": {"notes": ["The free electrons' plasma energy is 3.34 eV (4.0 along b, 3.0 perpendicular to the bc plane and 2.9 along c). The plasmon is given for light polarised in the direction in which the crystal conducts best. That polarisation's ε₁ first rises through zero at 1.05 eV, but with an ε₂ of 16 that is too damped to count as a plasmon. The lowest zero that is sharp, or has little loss, is the plasmon at 11.83 eV.", "Up to 8 eV, the mean ε₂ of the transitions between bands has a local peak of 30 at 2.0 eV. For light polarised in the direction in which the crystal conducts best, the ε₂ of the transitions between bands is already over 1 at 0.3 eV, the lowest energy that is looked at, so no onset is given. A clear window, in which it stays under 1 just above the plasmon, is looked for only where the plasmon lies under 5 eV.", "At 633 nm, depending on the polarisation, the reflectance runs from 54 to 59%, a contrast of 5 points.", "The absorption of a small sphere of it in water has no strong, clear peak between 0.5 and 5 eV, but rises to 149 μm² per μm³ by 5 eV. The sphere's plasmon needs ε₁ near −3.5 and a small ε₂.", "From 0.56 eV to 1.05 eV, ε₁ is negative for one polarisation and positive for another, and that is the widest of several such stretches. But to count as hyperbolic it has to be larger in size than ε₂ in both, and no such range is 0.05 eV wide. Within that stretch it comes nearest at 0.75 eV, where ε is −17 + 25i along b and 15 + 22i at 4° from a."]}, "run_times": {"this_property": ["r²SCAN single point with independent-particle optics (6 atoms, 384 k-points, 52 empty bands, k·p interpolation between the k-points): 62 min on 4 vCPUs (AMD EPYC)."]}}